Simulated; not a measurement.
{"property": "capture of carriers at a defect's level", "host": "β-Ga₂O₃", "formula": "Ga2O3", "space_group": "C2/m", "defect": "C on a site of O next to N on a site of O", "symbol": "C_O–N_O", "level": "(+1/0)", "lies_on": "site 3 of O's 3 kinds (3 Ga at a mean 1.87 Å in the crystal) and site 3 of O's 3 kinds (3 Ga at a mean 1.87 Å in the crystal)", "method": "Every value is calculated by DFT, and not measured, in our plane-wave PAW DFT code. Each is under its method's name: the screened hybrid HSE06; DD-r²SCAN, which is r²SCAN with a share of 1/ε∞ = 0.265 of unscreened exact exchange; the middle-range hybrid HISS; or plain r²SCAN, whose gap is too narrow. The cell has 170 sites, on r²SCAN's lattice, with one mean-value k-point and smooth cutoffs centred on 510 eV (HSE06 and HISS) and 540 eV (DD-r²SCAN and r²SCAN). Each charge's start came from a search of many sites, shapes and spins in r²SCAN and HSE06, on an earlier build. HSE06 relaxed those starts. To find two states that a downhill path joins, one charge's structure is then given the other charge and relaxed. Each method relaxed both states at those spins, and followed each along the line through the minima, with closed shells kept unpolarised. Lower electronic states were searched for at both minima's structures, and not at the other points. The points take a looser SCF tolerance than the default, which moved a test's energy by under 0.2 meV. Where the carrier leaves its orbital on the defect, the difference of the two curves is extended as a straight line. Levels have Kumagai and Oba's correction (Phys. Rev. B 89, 195205), and count from that method's own band edges. The ions beyond the cell are added, as a second vibration that a point charge displaces, to the relaxation energies, Huang–Rhys factors, light, barriers and cross-sections. Cross-sections follow Alkauskas, Yan and Van de Walle (Phys. Rev. B 90, 075202), on each method's anharmonic curves. All take HSE06's electron–phonon coupling with the bands within 26 meV of the edge, uncorrected for the cell's charge, and a point charge's Sommerfeld factor at HSE06's harmonic mean mass. That analysis is by our own code. There is no spin–orbit coupling, dispersion term, vibrational entropy or narrowing of the gap by vibrations.", "lab_check": {"result": "This kind missed most of the marks that were set before it was compared with measurements. Only its levels passed. The figures are HSE06's, mostly for Si, Ge and GaN, and no gate oxide or silicon nitride was checked.", "levels": "Passed in HSE06 and DD-r²SCAN, and missed in the other two. 55 of 57 were found, and missed by 0.13 eV on average (10% of the gap), and by up to 0.67. DD-r²SCAN's missed by 0.13, HISS's by 0.18 and r²SCAN's by 0.28. Differences within a host missed by 0.14 eV, which is 90% of their mean size, though those over 0.2 eV had the right sign in 93% of pairs. The only three in oxides (Ga₂O₃ and ZnO) were all about 0.4 eV too shallow (34 to 71% of their depth). HSE06's gaps of GaN and AlN are 8% too narrow, and the other hybrids' 5 to 16% too wide. Oxides' gaps may be further off.", "relaxation_energies": "Missed. 20 were too large by 0.17 eV on average (53% of the measured mean), as an offset and not a factor, and the other hybrids' were larger still. In GaN about 0.07 eV of that comes from how the measured ones are defined. Changes within a host were good to 28%, and those over 0.1 eV had the right sign in 96% of pairs. Ten phonon energies were 37% too low, largely as they leave out the ions beyond the cell.", "light": "Missed. All 16 energies were too low, by 0.45 eV on average (17%; DD-r²SCAN's missed by 12% and HISS's by 11%) and by up to 1.3 in ZnO, though changes over 0.2 eV within a host all had the right sign. Ten widths in GaN were within 11% on average, but their order was unreliable.", "cross_sections": "Missed badly. 30 of 44 got a value. The 16 that release under three times their relaxation energy were off by a median factor of 10, and by up to 10⁵. The other 14 were off by a median factor of about 6,000, and by up to 10¹⁰ or more, nearly all too low, as were all 7 at attractive centres.", "barriers": "Missed. The cross-sections' own had a value for only 11, which missed by 0.02 eV on average, or as much as their size. Of the 16 classical barriers on the curves, 8 were under 0.1 eV, and the rest were 0.12 to 2.3 eV. So a high barrier or a small cross-section here doesn't show that the real capture is slow."}, "known_error": "A random sample, of 69 levels of 25 defects, was repeated in HSE06 in a cell about twice as large, at one k-point. In gaps over 2 eV the levels moved by 0.3% of the gap on average, the relaxation energies by 1.5% of their mean and the barriers by 5% of theirs. In narrower gaps those were 1.3%, 7% and 27%, the last mostly in a few cases. Cross-sections typically moved under twofold, but at worst by over 10⁵ (in Ge). By the later, fuller set of those repeats, about one in nine distances between the minima, and one in seven Huang–Rhys factors, moved by 10% or more. Searching 26 crossings in all coordinates changed their barriers by about 20% of their mean, and lowered 5 by over 0.1 eV. In a small cell, VASP's HSE06 repeated 172 sums of the two relaxation energies to 0.3% of their mean in the wider gaps, and to 0.5% in the narrower. In one more it ended in another electronic state, and was 55% higher. A barrier that rests on an extended curve is rough. Searching 61 defects again, with three times the random moves, found a lower state at 7 of their 183 stable charges (4%).", "definitions": "Q is the mass-weighted distance along the straight line from the higher charge's minimum (x = 0) to the lower's (x = 1). A charge's relaxation energy is its energy at the other's structure above its own minimum. Its phonon energy is from the cell's curvature along Q about that minimum, and its Huang–Rhys factor counts the phonons in its relaxation. A barrier on the curves is the least classical energy at which the two states meet, with the carrier at its band's edge. Tunnelling or a crossing off the line can make a real activation energy far lower, and a repulsive centre's field adds to it. Marcus's is (released − λ)²/4λ, for the mean relaxation energy λ, where the two are within twofold. A capture is inverted if it releases more than the final charge's relaxation energy. Light's energies are vertical ones, between the level and that band's edge. They're given where they lie in the gap and both charges keep the carrier on the defect, and don't show that it glows. A width is at half height, for a Gaussian. It takes one vibration along the line for all those in the cell, and so is narrower than they would give wherever soft and stiff ones both take part. A cross-section is for direct capture by many phonons alone, into one final structure, and is the coefficient over √(3kT/m), with the density-of-states mass. It leaves out capture through excited or hydrogen-like states, other vibrations, Auger capture and light, so a real one can be far larger. The carrier is taken to be in its band, though many oxides trap holes by themselves. A host's atom between the sites, with an empty site beside it, has sometimes just swung aside by about 1 Å, with its bonds whole. A small v is a vacancy.", "notes_with_values_in_HSE06_unless_they_name_another_method": ["In this host HSE06 traps a hole with no defect, about 0.24 eV from its band's edge. So a defect binds one only by as much as its level is deeper than that.", "Some of these results are doubtful; see the notes after them."], "band_gap_eV": {"HSE06": 4.21, "DD-r²SCAN": 5.54, "HISS": 5.39, "r²SCAN": 3.02}, "level_above_valence_band_eV": {"HSE06": 1.88, "DD-r²SCAN": 2.51, "HISS": 2.49, "r²SCAN": 1.03}, "distance_between_the_minima_u½Å": {"HSE06": 2.64, "DD-r²SCAN": 2.6, "HISS": 4.95, "r²SCAN": 2.55}, "longest_move_of_an_atom_Å": {"HSE06": 0.13, "DD-r²SCAN": 0.13, "HISS": 0.51, "r²SCAN": 0.12}, "part_of_each_relaxation_energy_from_ions_beyond_the_cell_eV": 0.3, "states": [{"charge": 1, "net_spin_μB": 0, "structure_in_HSE06": "One C lies 0.84 Å from a 3-fold site of O, with 1 N at 1.31 Å, 3 Ga at 2.05 to 2.23 Å and 2 O at 2.65 to 2.66 Å. One N lies 0.70 Å from a 3-fold site of O, with 1 C at 1.31 Å and 3 Ga at 2.09 to 2.12 Å. Those two atoms are 1.31 Å apart.", "relaxation_energy_eV": {"HSE06": 1.2, "DD-r²SCAN": 1.29, "HISS": 1.4, "r²SCAN": 1.0}, "phonon_energy_meV": {"HSE06": 33, "DD-r²SCAN": 36, "HISS": 19, "r²SCAN": 32}, "Huang_Rhys_factor": {"HSE06": 31.0, "DD-r²SCAN": 32.0, "HISS": 62.0, "r²SCAN": 26.0}}, {"charge": 0, "net_spin_μB": 1, "structure_in_HSE06": "One C lies 0.75 Å from a 3-fold site of O, with 1 N at 1.43 Å and 3 Ga at 2.01 to 2.06 Å. One N lies 0.65 Å from a 3-fold site of O, with 1 C at 1.43 Å and 3 Ga at 1.97 to 2.06 Å. Those two atoms are 1.43 Å apart.", "relaxation_energy_eV": {"HSE06": 1.32, "DD-r²SCAN": 1.4, "HISS": 2.03, "r²SCAN": 1.2}, "phonon_energy_meV": {"HSE06": 36, "DD-r²SCAN": 38, "HISS": 34, "r²SCAN": 35}, "Huang_Rhys_factor": {"HSE06": 32.0, "DD-r²SCAN": 33.0, "HISS": 55.0, "r²SCAN": 30.0}}], "electron_capture": {"reaction": "C_O–N_O(+1) + e⁻ → C_O–N_O(0)", "centre": "attractive", "energy_released_eV": {"HSE06": 2.32, "DD-r²SCAN": 3.03, "HISS": 2.9, "r²SCAN": 1.99}, "Marcus's_barrier_eV": {"HSE06": 0.22, "DD-r²SCAN": 0.53, "HISS": 0.21, "r²SCAN": 0.18}, "emitted_light_eV": {"HSE06": 1.0, "DD-r²SCAN": 1.64, "HISS": 0.87, "r²SCAN": 0.79}, "its_width_at_0_K_eV": {"HSE06": 0.58, "DD-r²SCAN": 0.6, "HISS": 0.56, "r²SCAN": 0.56}, "absorbed_light_that_frees_the_carrier_eV": {"HSE06": 3.52, "DD-r²SCAN": 4.33, "HISS": 4.3, "r²SCAN": 3.0}, "doubts_on_the_cross_section": "An attractive centre often captures much faster through its hydrogen-like states.", "direct_multiphonon_cross_section_at_300_K_cm²": {"HSE06": 1e-18, "DD-r²SCAN": 1.1e-21, "r²SCAN": 5e-18}, "its_range_among_the_hybrids_in_decades": 3.0, "in_HSE06": {"coupling_eV_per_u½Å": 0.0014, "coupling_taken_at": "C_O–N_O(0)", "Sommerfeld_factor_at_300_K": 7.7, "coefficient_at_300_K_cm³_per_s": 2.3e-11, "cross_section_cm²": {"150 K": 5.6e-19, "450 K": 1.9e-18}, "its_activation_energy_near_300_K_eV": 0.04}}, "hole_capture": {"reaction": "C_O–N_O(0) + h⁺ → C_O–N_O(+1)", "centre": "neutral", "energy_released_eV": {"HSE06": 1.88, "DD-r²SCAN": 2.51, "HISS": 2.49, "r²SCAN": 1.03}, "barrier_rests_on_an_extended_curve_in": "DD-r²SCAN", "barrier_on_the_curves_eV": {"r²SCAN": 0.0}, "Marcus's_barrier_eV": {"HSE06": 0.08, "DD-r²SCAN": 0.25, "HISS": 0.09, "r²SCAN": 0.0}, "emitted_light_eV": {"HSE06": 0.68, "DD-r²SCAN": 1.21, "HISS": 1.09}, "its_width_at_0_K_eV": {"HSE06": 0.53, "DD-r²SCAN": 0.55, "HISS": 0.47}, "absorbed_light_that_frees_the_carrier_eV": {"HSE06": 3.2, "DD-r²SCAN": 3.9, "HISS": 4.52, "r²SCAN": 2.23}, "doubts_on_the_cross_section": "A value over 1.1e-14 cm² passes what s-wave scattering allows at 300 K, so it only shows that the capture is very fast.", "direct_multiphonon_cross_section_at_300_K_cm²": {"HSE06": 7.7e-16, "DD-r²SCAN": 5e-18, "r²SCAN": 1.7e-14}, "its_range_among_the_hybrids_in_decades": 2.2, "in_HSE06": {"coupling_eV_per_u½Å": 0.023, "coupling_taken_at": "C_O–N_O(+1)", "Sommerfeld_factor_at_300_K": 1.0, "coefficient_at_300_K_cm³_per_s": 4.7e-09, "cross_section_cm²": {"150 K": 5.9e-16, "450 K": 1.1e-15}, "its_activation_energy_near_300_K_eV": 0.02}}, "agreement_between_methods": {"the_level_lies": {"in the gap's lower half": "HSE06, DD-r²SCAN, HISS and r²SCAN"}, "the_lower_barrier_on_the_curves_is": {"the hole's": "HSE06, DD-r²SCAN and r²SCAN", "the electron's": "HISS"}, "the_electron's_capture_is": {"inverted": "HSE06, DD-r²SCAN, HISS and r²SCAN"}, "the_hole's_capture_is": {"inverted": "HSE06, DD-r²SCAN, HISS and r²SCAN"}, "range_of_λ_among_the_hybrids_as_percent_of_its_mean": 31}, "atoms_in_HSE06": {"orbital_that_takes_the_carrier": "By Löwdin's projections at x = 0.5 and one k-point, which can make like atoms differ, it has 42% on C1 (mostly p), 18% on N1 (mostly p), 7% on Ga6 (mostly p) and 6% on Ga5 (mostly p), and 1% on the half of the atoms that is furthest from the defect.", "bonds_and_near_distances_that_change_most_Å_from_+1_to_0": ["Ga6–C1 2.228 → 2.056", "Ga5–C1 2.208 → 2.055", "Ga3–N1 2.099 → 1.973", "C1–N1 1.305 → 1.428", "Ga2–N1 2.088 → 1.973", "Ga4–N1 2.123 → 2.055"], "columns": "atom | place at x = 0, in Å from the defect's middle | move to x = 1, in Å | moments at x = 0 and 1, in μB | Bader charges likewise", "nearest_atoms": ["C1 | -0.23 0.00 0.61 | 0.04 -0.01 0.10 | 0.00 0.40 | -0.06 -0.56", "N1 | 0.23 0.00 -0.61 | 0.00 0.00 -0.05 | 0.00 0.15 | -1.50 -1.42", "Ga1 | -2.22 0.00 1.09 | 0.06 0.00 0.01 | 0.00 0.02 | 1.91 1.87", "Ga2 | -0.74 -1.58 -1.58 | 0.09 0.04 0.05 | 0.00 0.03 | 1.92 1.91", "Ga3 | -0.75 1.58 -1.58 | 0.09 -0.04 0.05 | 0.00 0.03 | 1.92 1.91", "Ga4 | 2.33 0.00 -0.91 | -0.06 0.00 0.00 | 0.00 0.01 | 2.00 1.99", "Ga5 | 0.91 1.49 1.77 | -0.10 0.00 -0.06 | 0.00 0.09 | 1.82 1.81", "Ga6 | 0.92 -1.51 1.77 | -0.12 0.01 -0.06 | 0.00 0.10 | 1.83 1.81"]}, "curves_in_HSE06": {"columns": "x | Q in u½Å | the cell's energy in eV above its own minimum, of C_O–N_O(+1) | of C_O–N_O(0). Brackets mark a point that the curve leaves out, as one charge's electrons are changing their state there or before it, and a dash one that wasn't obtained.", "points": ["-1.66 | -4.36 | 2.600 | –", "-1.22 | -3.21 | 1.402 | (4.124)", "-0.80 | -2.11 | 0.602 | 3.203", "-0.39 | -1.03 | 0.142 | 1.943", "0.00 | 0.00 | 0.000 | 1.023", "0.25 | 0.66 | 0.058 | 0.581", "0.50 | 1.32 | 0.230 | 0.261", "0.75 | 1.98 | 0.514 | 0.066", "1.00 | 2.64 | 0.904 | 0.000", "1.36 | 3.60 | 1.605 | 0.144", "1.74 | 4.60 | (2.454) | 0.605", "2.13 | 5.61 | – | 1.309", "2.72 | 7.18 | – | 2.922"]}, "host_crystal": {"primitive_cell_Å": ["0.0000 3.0398 0.0000", "-1.3888 0.0000 5.6410", "6.1283 -1.5199 0.0022"], "supercell_matrix": [[-2, -2, -1], [-4, 1, 0], [1, -1, -2]], "nearest_image_Å": 12.6, "means_over_directions_in_r²SCAN": {"optical_permittivity": 3.78, "static_permittivity": 11.0, "mean_longitudinal_optical_phonon_meV": 80}, "masses_of_one_band_and_valley_in_HSE06": {"electron": {"density_of_states": 0.27, "harmonic_mean": 0.27}, "hole": {"density_of_states": 3.7, "harmonic_mean": 3.6}}}, "notes_on_the_results": {"notes_with_values_in_HSE06_unless_they_name_another_method": ["This C_O–N_O(+1) lies 0.98 eV above the lowest that was found at that charge, which lies on site 1 of O's 3 kinds (3 Ga at a mean 1.91 Å in the crystal) and site 1 of O's 3 kinds (3 Ga at a mean 1.91 Å in the crystal). The level between the two charges' lowest states, which needs a change of site, is at 2.87 eV from the valence band's edge.", "At its own structure C_O–N_O(+1) has a lower electronic state than the one whose values are given: by 0.04 eV in DD-r²SCAN (net spin 0 μB) and 0.02 eV in r²SCAN (net spin 0 μB).", "At the other charge's structure C_O–N_O(+1) has a lower electronic state than the one whose values are given: by 0.31 eV in HSE06 (net spin 2 μB), 0.44 eV in DD-r²SCAN (net spin 2 μB), 0.38 eV in HISS (net spin 2 μB) and 0.30 eV in r²SCAN (net spin 2 μB).", "C_O–N_O(0) is never the lowest charge (a negative U), by at least 0.16 eV: +1 and -1 are equal at 2.71 eV from the valence band's edge, though their lowest states and its own aren't all on one kind of site.", "In HISS an atom ended over 0.25 Å from its start, so the values are for another structure than HSE06's."]}, "run_times": ["HSE06 relaxation and search for lower electronic states in our DFT code, 4 runs (170 atoms): 21 to 77 s each on one H100.", "HSE06 in our DFT code: both charges' relaxations, the points of both curves, and the searches for lower electronic states (170 atoms): 276 s on one H100.", "HSE06 relaxation of the perfect supercell, and band edges in the primitive cell, in our DFT code (170 atoms): 19 s on one H200.", "HSE06 electron–phonon couplings with the band edges in our DFT code (170 atoms): 166 s on one H100.", "DD-r²SCAN in our DFT code: both charges' relaxations, the points of both curves, and the searches for lower electronic states (170 atoms): 517 s on one H100.", "DD-r²SCAN relaxation of the perfect supercell, and band edges in the primitive cell, in our DFT code (170 atoms): 17 s on one H200.", "HISS in our DFT code: both charges' relaxations, the points of both curves, and the searches for lower electronic states (170 atoms): 323 s on one H100.", "HISS relaxation of the perfect supercell, and band edges in the primitive cell, in our DFT code (170 atoms): 51 s on one H200.", "r²SCAN in our DFT code: both charges' relaxations, the points of both curves, and the searches for lower electronic states (170 atoms): 1,920 s on 32 vCPUs (Intel Xeon 6975P-C).", "r²SCAN relaxation of the perfect supercell, and band edges in the primitive cell, in our DFT code (170 atoms): 20 s on 32 vCPUs (AMD EPYC)."]}